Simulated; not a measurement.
{"formula": "C3H10Cd2N2Se2", "space_group": "Cmc2_1", "property": "Bader charges", "method": {"name": "r²SCAN+rVV10, with Bader's analysis of the density", "program": "our DFT code", "known_error": "In our tests on over 100 crystals, our DFT code's and VASP's mean charges of an element differed by 0.01 e in the median, and by about 0.3 e at most, in perchlorates, where our DFT code's match a calculation with all the electrons."}, "notes": ["Sites are numbered by element in the order of the structure's list, and are given only where an element's atoms differ by 0.05 e or more.", "A Bader charge is not an oxidation state: in a salt it's usually smaller, and in an alloy it also counts how the atoms share the space.", "Our own script averages the atoms' charges, and gives any maximum of the density on a bond between two like atoms of a non-metal or metalloid to those atoms.", "The remaining notes are on the crystal's structure and ground state.", "The gap in r²SCAN+rVV10 is typically 20 to 30% too narrow, by our tests."], "values": {"mean_charges_e": {"N": -1.15, "H": 0.17, "Cd": 0.84, "C": 0.24, "Se": -0.89}, "charges_of_unlike_sites_e": {"H1": -0.01, "H2": -0.01, "H3": 0.02, "H4": 0.02, "H5": 0.4, "H6": 0.4, "C1": 0.01, "C2": 0.36}, "mean_basin_volumes_Å3": {"N": 14.0, "H": 6.2, "Cd": 20.7, "C": 8.1, "Se": 36.2}}, "structure": {"cell": {"a": 20.59, "b": 6.852, "c": 6.744}, "sites": [["N", "8b", 0.1224, 0.1885, 0], ["H", "4a", 0, 0.0124, 0], ["H", "4a", 0, 0.2047, 0.1745], ["H", "8b", 0.0605, 0.2254, 0.7596], ["H", "8b", 0.0599, 0.4166, 0.9327], ["H", "8b", 0.1258, 0.2182, 0.1482], ["H", "8b", 0.1276, 0.0409, 0.9844], ["Cd", "8b", 0.21, 0.3489, 0.8524], ["C", "4a", 0, 0.1719, 0.0152], ["C", "8b", 0.0605, 0.2573, 0.9187], ["Se", "8b", 0.1798, 0.2956, 0.4757]], "relaxed_in": "r²SCAN+rVV10", "starting_structure": "a measured one from the Crystallography Open Database"}, "ground_state": {"method": "r²SCAN+rVV10", "program": "our DFT code", "energy_above_hull_meV_per_atom": 54, "magnetic_order": "none"}, "notes_on_the_results": {"notes": ["The basins leave out 4% of the cell, where the density is under 0.001 electrons per bohr³."]}, "run_times": {"this_property": ["Our DFT code, r²SCAN+rVV10 single point with Bader charges (38 atoms, 100 k-points): 34 s on 16 vCPUs (AMD EPYC)."]}}